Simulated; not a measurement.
{"formula": "La", "space_group": "Fm-3m", "property": "dilute substitutional solute", "of": {"solute": "Cu"}, "method": {"name": "r²SCAN supercell, relaxed in a fixed cell and corrected for its strain", "program": "dft", "known_error": "In pure non-magnetic metals, plain r²SCAN missed 22 measured heats of solution by 0.13 eV on average and up to 0.5, 32 changes of volume by 0.6 Å³ and up to 3.8, with transition metals' the worst, and 18 bindings with a vacancy by 0.07 eV and up to 0.2, and all three heats at saturation were 0.3 to 0.7 eV too high."}, "notes": ["Those differ slightly, which adds to the error of any difference between the runs, and can by itself fail a check.", "One atom of Cu took the place of one of La in a supercell of 48 atoms that repeats every 12.9 Å, and the atoms were relaxed in the fixed cell.", "The remaining notes are on the crystal's structure and ground state.", "A real form can lie above another if it is made at high pressure or temperature. DFT can also misrank two forms, as r²SCAN puts rutile above anatase, and hcp Co above bcc."], "values": {"heat_of_solution_from_its_element_eV": null, "heat_of_solution_at_saturation_eV": null, "change_of_volume_Å3_per_solute_atom": null, "strongest_binding_with_a_neighbouring_vacancy_eV": null}, "structure": {"cell": {"a": 5.286}, "sites": [["La", "4a", 0, 0, 0]], "relaxed_in": "r²SCAN", "starting_structure": "a measured one from the Crystallography Open Database"}, "ground_state": {"method": "r²SCAN", "program": "dft", "energy_above_hull_meV_per_atom": 12, "magnetic_order": "none"}, "notes_on_the_results": {"notes": ["With the Cu on La, a check fails. The crystal itself has a lower form, into which the defect lets it relax. With the atom put back, the supercell of 48 atoms relaxes to 5 meV per atom under the crystal, or 0.24 eV in all. There La has moved furthest, by 0.24 Å, and to within 0.1 Å the space group is P-1. In a metal, so small a gain may come from the sampling of k-points. With a lone vacancy of La, a check fails. The crystal itself has a lower form, into which the defect lets it relax. With the atom put back, the supercell of 48 atoms relaxes to 5 meV per atom under the crystal, or 0.24 eV in all. There La has moved furthest, by 0.26 Å, and to within 0.1 Å the space group is P-1. In a metal, so small a gain may come from the sampling of k-points. So the numbers below are only as calculated, and none counts as a value.", "Its heat of solution is −0.02 eV, counted from fcc Cu (space group Fm-3m). At saturation the heat is 0.32 eV, with a chemical potential, counted from the element at 0 K, of −0.35 eV for Cu, in equilibrium with elemental La and solid La₂Cu (structure by analogy). That heat depends on how stable solid La₂Cu really is, for which only a predicted structure was used. The higher the heat at saturation, the less dissolves.", "Relaxing moves the nearest atoms: 12 La by between 0.56 Å inwards and 0.23 Å outwards. The Cu ends 0.03 Å off the site, and as nearest neighbours has 12 La at 3.16 to 3.98 Å. By the cell's stress and the host's bulk modulus, each atom of Cu would swell the crystal by 25.3 Å³, or 68% of a mean atom's volume. For the fixed cell's strain, 0.02 eV has been taken off its energy there. For a large misfit, larger cells changed the heats by up to 0.2 eV in our three tests, and may change them by more. The solute is set against the supercell relaxed without it, which lies 0.24 eV under the undistorted crystal. The Cu itself has next to no moment. The cell has a net moment of 0.31 μB. The host's largest moments, up to 0.31 μB, are on 2 La at 3.7 Å from the solute's site. The heat is that of this magnetic state, though a real metal may screen such moments, and the functional may overstate them.", "Its binding energy with a vacancy of La at 3.74 Å is 0.47 eV, so they attract. There the Cu moves 0.44 Å away from the empty site. That is counted from the solute and the vacancy in cells of their own, with every cell corrected for its strain. Each cell is also set against the host as that relaxes once the cell's defects are undone. Against the undistorted host, the binding of 0.47 eV would be 0.24 eV. The binding of 0.47 eV is counted from cells with net moments of 1.1 μB for the pair, 0.0 for the lone vacancy and 0.3 for the lone Cu, which the real crystal may lack. The lone vacancy wasn't calculated with spin, so the pair's moment may be the vacancy's own, and the binding too high by what that gains. In the cell that gives the binding of 0.47 eV, one La lies 6.5 Å away, about as far as the supercell reaches, yet its bond to one La, which is 6.5 Å from the defect, goes from 3.74 to 3.88 Å. So the distortion may be that of the defect and its copies together, and a lone one's may differ.", "No site between the atoms was calculated. Each cell was relaxed again after the Cu, or a lone vacancy's neighbour, had been pushed 0.3 Å off its place, so that no symmetry could hold it. That lowered the cell's energy by 0.37 eV for the lone Cu and 0.44 eV for the lone vacancy of La, and the results above are for those forms. That relaxation also gained 0.08 eV for the pair with a vacancy of La at 3.74 Å, but a later run or check failed there, so the results above leave that out. A lower form may still have been missed. Zero-point motion and the entropy of vibrations are left out.", "The remaining notes are on the crystal's structure and ground state.", "Another structure of this formula, a measured one (COD 9008525) in space group P6_3/mmc, lies 11 meV per atom below the crystal."]}, "run_times": {"this_property": ["Choice of a supercell: 5 s on 16 vCPUs (AMD EPYC).", "r²SCAN single point (1 atom, 4,800 k-points): 29 s on 4 vCPUs (AMD EPYC).", "r²SCAN single point, 2 runs (1 atom, 4,800 k-points): 25 to 26 s each on 4 vCPUs (AMD EPYC).", "r²SCAN single point, 7 runs: from 2.5 min (48 atoms, 100 k-points) to 15 min (47 atoms, 12 k-points, spin-polarised) on 16 vCPUs (AMD EPYC), summing to 56 min.", "r²SCAN single point, 3 runs (100 k-points, spin-polarised): from 16 min to 18 min (both of those: 47 atoms) on 32 vCPUs (AMD EPYC), summing to 51 min.", "r²SCAN relaxation in a fixed cell, 15 runs (12 k-points): from 54 s (48 atoms, 4 steps) to 41 min (47 atoms, spin-polarised, 12 steps) on 16 vCPUs (AMD EPYC), summing to 2.6 h.", "r²SCAN single point, 5 runs (100 k-points): from 15 min (47 atoms) to 17 min (48 atoms) on 16 vCPUs (AMD EPYC), summing to 80 min.", "r²SCAN relaxation in a fixed cell (47 atoms, 12 k-points, 8 steps): 2.1 min on 16 vCPUs (AMD EPYC).", "Together these used 106 vCPU-hours.", "Its runs, timed or not, include those on the perfect crystal, but not any shared ones behind its elements' energies and its competing phases."]}}